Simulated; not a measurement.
{"formula": "WMo3Se8", "space_group": "P-6m2", "property": "quasiparticle band gap", "method": {"name": "G₀W₀ from r²SCAN, without phonons or spin–orbit coupling, but for the values that name the coupling", "program": "dft", "known_error": "In our tests on nine chalcogenides, nitrides and silicides of early transition metals, G₀W₀ from r²SCAN missed the measured gap by 0.15 eV on average, and was usually too wide."}, "notes": ["For the gap with spin–orbit coupling, each band edge is moved as the coupling moves it in r²SCAN.", "The DFT code gives the quasiparticle levels, and our own scripts extrapolate them in plane waves and k-points and interpolate them onto a denser mesh of k-points.", "Coordinates of k are in the reciprocal axes of the conventional cell."], "values": {"band_gap_eV": 1.3, "gap_type": "indirect", "valence_top_at": "Γ", "conduction_bottom_at": "near k = (0.18, 0.18, 0)", "least_direct_gap_eV": 1.72, "least_direct_gap_at": "K", "numerical_error_eV": 0.07, "quasiparticle_weight_at_valence_top": 0.75, "quasiparticle_weight_at_conduction_bottom": 0.76, "gap_between_the_same_states_in_r²SCAN_eV": 1.0, "gap_between_the_same_states_with_bare_exchange_eV": 5.4, "band_gap_with_spin_orbit_eV": 1.26, "least_direct_gap_with_spin_orbit_eV": 1.47}, "structure": {"cell": {"a": 3.304, "c": 26.215}, "sites": [["W", "1a", 0, 0, 0], ["Mo", "1b", 0, 0, 0.5], ["Mo", "2h", "1/3", "2/3", 0.2502], ["Se", "2g", 0, 0, 0.187], ["Se", "2g", 0, 0, 0.3135], ["Se", "2h", "1/3", "2/3", 0.0635], ["Se", "2h", "1/3", "2/3", 0.4368]], "relaxed_in": "r²SCAN+rVV10", "starting_structure": "an ordered model of a disordered alloy, made by putting other elements into a structure from the Materials Project or the Crystallography Open Database and relaxing it with the learned potential PET-OMat"}, "ground_state": {"method": "r²SCAN+rVV10", "program": "dft", "energy_above_hull_meV_per_atom": 0, "band_gap_eV": 0.98, "band_gap_with_spin_orbit_eV": 0.94, "magnetic_order": "none"}, "notes_on_the_results": {"notes": ["G₀W₀ starts from r²SCAN without rVV10, whose gap on this structure is 1.00 eV.", "On 49 k-points, with the screening and the empty bands cut off at 100 eV, G₀W₀'s gap is an unconverged 1.24 eV. Extrapolating the mesh, from 25 and 49 points, changes that by −0.02 eV. Extrapolating the basis, by runs with harder PAW files and cutoffs of up to 260 eV on a coarser mesh, and by a remainder that is fitted to higher cutoffs in small cells, changes it by +0.08 eV. An edge lies between the mesh's points, where the correction is interpolated. The numerical error is about ±0.07 eV, mostly from the basis."]}, "run_times": {"this_property": ["G₀W₀@r²SCAN quasiparticle energies with their ground state, 3 runs (12 atoms): from 31 s (9 k-points, 655 bands, 100 eV screening cutoff) to 72 s (9 k-points, 705 bands, 105 eV screening cutoff) on 4 vCPUs, summing to 2.9 min.", "G₀W₀@r²SCAN quasiparticle energies with their ground state, 3 runs (12 atoms): from 25 s (9 k-points, 1,292 bands, 165 eV screening cutoff) to 2.1 min (9 k-points, 2,458 bands, 260 eV screening cutoff) on 16 vCPUs (AMD EPYC), summing to 3.3 min.", "r²SCAN+rVV10 single point with band energies, 2 runs (12 atoms, 200 k-points): 19 s (bands at 2 k-points) and 29 s (bands at 13 k-points) on 4 vCPUs.", "r²SCAN single point, 2 runs (12 atoms): 9 s (49 k-points) and 25 s (242 k-points) on 4 vCPUs (AMD EPYC).", "r²SCAN single point with band energies, 3 runs (12 atoms, 49 k-points): from 12 s (bands at 3 k-points) to 27 s (bands at 47 k-points) on 4 vCPUs (AMD EPYC), summing to 54 s.", "r²SCAN+SOC single point with band energies (12 atoms, 49 k-points, with a search for the band edges over many further k-points): 20 s on 16 vCPUs (AMD EPYC).", "Together these used 78 vCPU-minutes."]}}